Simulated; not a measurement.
{"formula": "Rb4PaNp3O12", "space_group": "C2/m", "property": "relaxed structure and formation energy", "method": {"name": "r²SCAN", "program": "dft", "known_error": "On compounds of Pa to Cm in our tests, with or without rVV10, it missed over 50 measured formation enthalpies by 0.07 to 0.08 eV per atom and 147 volumes by 2.2% on average."}, "notes": ["A learned potential took the relaxation's first steps, and DFT finished it. No distortion of lower symmetry was looked for, except any that an order of spins or orbitals brings, so the crystal may be unstable against one.", "The values with spin–orbit coupling rest on a further run, with no atom moved and the spins started along c. All the others leave it out. With Pa to Cm we haven't tested the coupling's effect on the formation energy against measurement, and it can differ much between functionals and between programs.", "The hull is built from a list of measured and predicted phases of these elements, in the same method. Most of those were relaxed by a learned potential and then loosely by DFT, which in a few left the potential's cell as it was.", "In our tests the cohesive energies of Th to Cm missed by up to 1 eV per atom.", "A label such as Rb1 counts that element's sites, in the structure's order.", "The crystal's structure is within 0.1 Å of space group Immm.", "The formation energy is relative to bcc Rb, tetragonal Pa, α-Np and O₂ molecules.", "Our list of phases has no other structure of this formula, so none was compared.", "Few compounds of Pa have been made, so a missing competing phase is likelier than usual.", "A partly filled 5f shell has several states in r²SCAN, and a calculation can end in one that is up to 0.1 eV per atom above the lowest, with another gap and another ranking of the magnetic orders. An order of the 5f electrons can distort a crystal far more here than it really does: in our tests it strained a cubic one by 3.5%.", "The moments on neptunium are the spins alone, without the orbital moment, which opposes the spin and is usually as large or larger. The real moments on neptunium, and their order, may be quite different, or they may vanish.", "Protactinium and neptunium have no stable isotopes, so this crystal is radioactive.", "With spin–orbit coupling a gap in r²SCAN is usually too narrow, so it needn't be nearer the real one than the gap without.", "r²SCAN can choose the wrong magnetic order, or give one to a crystal that really has none."], "caution": "Some of these results are doubtful; see the notes after them.", "structure": {"cell": {"a": 12.24, "b": 8.689, "c": 8.668, "beta": 134.65}, "sites": [["Rb", "4e", 0.25, 0.25, 0], ["Rb", "4f", 0.25, 0.25, 0.5], ["Pa", "2a", 0, 0, 0], ["Np", "2b", 0, 0.5, 0], ["Np", "2c", 0, 0, 0.5], ["Np", "2d", 0, 0.5, 0.5], ["O", "4g", 0, 0.265, 0], ["O", "4h", 0, 0.2661, 0.5], ["O", "4i", 0.0003, 0, 0.747], ["O", "4i", 0.2356, 0, 0.7362], ["O", "4i", 0.2379, 0, 0.235], ["O", "4i", 0.4979, 0, 0.246]], "relaxed_in": "r²SCAN", "before_relaxation": {"source": "a calculated one from the Alexandria database", "space_group": "Im-3m", "cell": {"a": 8.7}, "sites": [["Rb", "8c", 0.25, 0.25, 0.25], ["Pa", "2a", 0, 0, 0], ["Np", "6b", 0, 0.5, 0.5], ["O", "12d", 0.25, 0, 0.5], ["O", "12e", 0.2521, 0, 0]]}}, "values": {"formation_energy_eV_per_atom": -3.048, "energy_above_hull_meV_per_atom": 43, "cohesive_energy_eV_per_atom": 5.87, "band_gap_eV": 0.66, "density_g_per_cm3": 7.47, "volume_Å3_per_atom": 16.4, "magnetic_order": "ferrimagnetic", "kind_of_order_is_decided_in_this_method": false, "net_moment_μB_per_formula_unit": 2.0, "formation_energy_with_spin_orbit_eV_per_atom": -3.077, "band_gap_with_spin_orbit_eV": 0.53, "dimensions_of_bonding": 3, "is_polar": false, "nearest_neighbours_Å": {"Np–O": 2.03, "Pa–O": 2.07, "Rb–O": 3.05}, "neighbours": {"Rb1 and Rb2": "12 O at 3.05 to 3.09 Å [RbO₁₂ cuboctahedron]", "Pa": "6 O (2 at 2.07, 2 at 2.20 and 2 at 2.30 Å) [PaO₆ octahedron, uneven bonds]", "Np1, Np2 and Np3": "6 O at 2.03 to 2.31 Å [NpO₆ octahedron, uneven bonds]", "O1, O3 and O5": "1 Np at 2.04 to 2.28 Å, 1 Pa at 2.07 to 2.30 Å and 4 Rb at 3.05 to 3.09 Å", "O2 and O4": "2 Np (1 at 2.03 to 2.05 and 1 at 2.30 to 2.31 Å) (180° apart) and 4 Rb at 3.06 to 3.09 Å", "O6": "2 Np at 2.15 and 2.18 Å (179° apart) and 4 Rb (2 at 3.06 and 2 at 3.09 Å)"}, "shortest_distances_of_other_pairs_Å": {"Rb–Pa": 3.75, "Rb–Np": 3.75}, "lowest_mixture_of_other_formulas": [{"formula": "Rb2NpO4", "space_group": "I4/mmm", "share_of_atoms": 0.525, "formation_energy_eV_per_atom": -2.708, "structure_is_from": "the Materials Project"}, {"formula": "RbPaO3", "space_group": "Pm-3m", "share_of_atoms": 0.25, "formation_energy_eV_per_atom": -3.357, "structure_is_from": "the Materials Project"}, {"formula": "NpO2", "space_group": "Fm-3m", "share_of_atoms": 0.225, "formation_energy_eV_per_atom": -3.689, "structure_is_from": "the Materials Project"}], "energy_above_that_mixture_meV_per_atom": 43}, "notes_on_the_results": {"notes": ["The crystal's relaxation began in space group Im-3m with 20 atoms in the primitive cell, and didn't keep that symmetry.", "Through its 6 O, Pa shares corners with 6 Np. Through its 6 O, each Np shares corners with 2 Pa and 4 Np (Np–O–Np 179 to 180°). That count leaves out Rb.", "The magnetic order is undecided, since most of the net moment is that of Np spins, alone or in chains or layers, on which the other spins' couplings largely cancel, and no order was obtained that differs only in that these alternate.", "Against the structure on which the magnetic orders were first compared, the lowest one's relaxation shifts atoms by up to 0.14 Å.", "Whether the band gap is direct is left open, since the calculated cell is nearly 4 copies of a smaller one, whose bands it folds together. r²SCAN puts the filled 5f levels of neptunium too high and the empty ones too low, so the real gap may be much wider than r²SCAN's, as it was by 1.5 to 2 eV in our tests of three dioxides.", "Spin–orbit coupling changes the gap by at most a third, and on average narrows the direct gaps by under a third of the least one, so the bands are taken not to be inverted by it."]}, "run_times": {"relaxation_and_ground_state": ["The learned potential PET-OMat, first guess at the structure, which DFT may not use (20 atoms): 16 s on 4 vCPUs (Intel Xeon).", "r²SCAN single point, 7 runs: from 18 s (20 atoms, 32 k-points, light settings) to 89 s (40 atoms, 16 k-points, spin-polarised, light settings) on 4 vCPUs (Intel Xeon), summing to 6.8 min.", "r²SCAN single point, 12 runs (spin-polarised): from 17 s (40 atoms, 16 k-points, light settings) to 7.3 min (40 atoms, 75 k-points) on 16 vCPUs, summing to 21 min.", "r²SCAN relaxation, 4 runs (spin-polarised): from 41 s (20 atoms, 4×4×4 k-mesh, 4 steps) to 82 min (40 atoms, 75 k-points, 16 steps) on 16 vCPUs (Intel Xeon), summing to 2.0 h.", "r²SCAN single point with band energies, 3 runs (20 atoms, spin-polarised): from 62 s (32 k-points, bands at 16 k-points) to 3.1 min (108 k-points, bands at 53 k-points) on 16 vCPUs, summing to 5.4 min.", "r²SCAN+SOC single point with band energies, 2 runs (20 atoms, 32 k-points): 6.7 min (bands at 16 k-points) and 58 min (with a search for the band edges over many further k-points) on 16 vCPUs (Intel Xeon).", "Together these used 57 vCPU-hours."]}}